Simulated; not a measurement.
{"defect": "a dangling bond on Si, backed by two O and one Ge", "passivant": "F", "place": "1.1 Å into the amorphous SiO₂ from interface 2, Ge(001) under SiO₂", "stack": "SiO₂ on Ge(001)", "series": ["one dangling bond's passivants (at H101, a dangling bond on Si, backed by two O and one Ge) in a stack of SiO₂ on Ge(001), by the passivant", "F on the dangling bonds in a stack of SiO₂ on Ge(001)"], "model": "The clean cell has 201 atoms and is 11.4 × 11.4 Å in the plane. It repeats 17 Å of Ge and 12 Å of amorphous SiO₂, with no vacuum. In the plane the Ge has r²SCAN's lattice constant (a = 5.677 Å). The film is one small, fully bonded network of about 2.2 g/cm³, which stands in for the glass. The channel's atoms with one, two and three bonds to O number 2, 5 and 0 at interface 1, and 2, 6 and 0 at interface 2. The cell is one of 48 networks that were annealed by switching bonds under a model of springs, with four H atoms on chosen sorts of site. The learned potential PET-MAD relaxed the lowest, and r²SCAN chose among eight for a low energy, a clean gap, a small field in the channel and a usual density. The cell was aged until 47 anneals and pushes with PET-MAD proposed nothing that r²SCAN put 0.01 eV lower. r²SCAN then relaxed its atoms and its period. A real interface has many local structures, and this is only one.", "method": "Plane-wave PAW DFT in our DFT code, with waves that fade out about a cutoff of 510 eV and end at 561, the one k-point (¼, ¼, ¼) and 0.01 eV of Gaussian smearing. The meta-GGA r²SCAN and the screened hybrid HSE06 each relaxed all the atoms, at a fixed lattice. The learned potential PET-MAD, which knows no charge, relaxed 12 starts of the bare defect and 40 with the passivant, and proposed their forms. Rough neutral single points, and then the relaxed states' orbitals, suggested which charges could be stable with the Fermi level between about -1.6 and 2.5 eV on HSE06's scale below. No charge past ±4 was tried, nor past ±2 in a cell that differs from the clean one only by an O atom or an added H. r²SCAN relaxed the likeliest forms, and any that were built by rule, with the charge +1, 0 or −1 when bare and 0 with the passivant. In each charge that the passivated one held, it also relaxed any new form among the lowest two that another learned potential found from those forms and 32 or more distortions. For the passivated defect that search had two rounds, whose starts and forms are counted together, repeats included. The second had more and other distortions, and handed up to twice as many forms to r²SCAN. HSE06 relaxed the lowest of them, and further starts. Each charge's lowest state was then solved again with a free spin and a search for lower electronic states. A charge counts only if it stays at the defect, and its periodic images are removed by this study's own solution of Komsa and Pasquarello's model for layered dielectrics. The single points are only of the charges that HSE06 holds. So small a cell can't show a shallow level. A layer's band edges are calculated apart, in the same functional on a k-mesh, and lined up by the potential at its inner atoms. They are the bulk material's, and lack a thin layer's confinement, though a monolayer's are those of the lone sheet. A crystal's have r²SCAN's shift from spin–orbit coupling, which nothing else has, and a glass's lie in the tails of its bands. No energy has vibrations or temperature.", "known_errors": "Against 10 measured activation energies of H₂'s reaction with dangling bonds and of the H's loss, with zero-point terms, HSE06 was 0.35 eV off on average (16% of their size). That missed our marks, but beat predicting no change between like cases. The others' mean misses were: HISS 0.36 eV (17%), r²SCAN 0.39 eV (18%). At the Si and Ge of a channel, its barriers counted from H₂ in the gas were on average 0.33 eV too low (21%), and its energies to free an H atom 0.48 eV too high (18%). Some of the measured barriers count from H₂ dissolved in the oxide, which could move that first error by 0.1 eV (6%) either way. Those are all in Si, SiGe, SiC or SiO₂, and no other material's, passivant's or step's energy was checked. r²SCAN's anharmonic X–H stretches were on average 2.6% from 12 measured ones, some of them on free surfaces. That failed our check, as it did no better between like cases than predicting no change. Against 10 measured levels of dangling bonds at Si and SiC under SiO₂, HSE06 was 0.58 eV off on average (28% of the gap). That failed our check, as it did no better between like cases than predicting no change. On Si its +1/0 levels were on average 0.31 eV too low (28%), and its 0/−1 levels 0.13 eV too high (12%). On SiC those of a C adatom over a second-layer C, which may not be the measured centre, were 2.01 eV too high (62%). Against 46 measured levels of main-group defects in bulk crystals, placed in the middle of such stacks' channels, HSE06 gave a value for 43, and was 0.13 eV off on average (7% of the gap). That missed our marks, but beat predicting no change between like cases. Against 24 measured levels of transition metals placed likewise, HSE06 was 0.18 eV off on average (13% of the gap). That passed our check. Against 9 measured levels in insulators, which are less surely assigned, HSE06 gave a value for 7, and was 0.54 eV off on average (8% of the insulator's calculated gap), mostly too low. That missed our marks, but beat predicting no change between like cases. Against 36 measured valence offsets at insulators, HSE06 was 0.73 eV off on average (36% of their size), mostly too low. That missed our marks, but beat predicting no change between like cases. HSE06's isotropic hyperfine couplings were a median of 22% from 9 measured ones. That missed our marks, but beat predicting no change between like cases. A 4×4 k-mesh moved r²SCAN's formation energies of seven defects by up to 0.03 eV (about 1%) in a stack on Si that is 12 Å wide, and a Si vacancy's by 0.18 eV (about 5%) in one of 11 Å. The search for forms had one round unless the method says two, and it can miss a lower one, above all in a glass. After one round, a harder search put some charge over 0.1 eV lower in r²SCAN in 18 of 70 random defects, by 0.55 eV on average (19% of those formation energies) and up to 1.3. After two, a third round did so in 8 of 50 others, by 0.47 eV on average (23% of those formation energies) and up to 1.0. A state with fewer than two unpaired electrons had our DFT code's light search for lower electronic states, and its standard one lowered none of 180 such states. In 139 defects, VASP's r²SCAN levels on the same structures differed by 0.02 eV on average (0.8% of the first layer's HSE06 gap). In 73 cases drawn at random, a wider search from another seed found a passivated form over 0.1 eV lower in r²SCAN for 21, by up to 3.44 eV (74% of its binding energy). In 69 cases, VASP's r²SCAN binding energy on the same structures differed by 0.03 eV on average (0.5%).", "notes": ["The stack was built round an H atom at this site, so a larger passivant may have less room than one that was there as the insulator grew.", "In each charge the search preferred forms in which the passivant stays as a cap on that atom. One with other bonds can be lower.", "The lone interstitial: In HSE06's charge +1 it brings the new bonds Ge49–F202 and Ge58–F202. In HSE06's charge −1 it makes no bond.", "Bare: In r²SCAN charge 0 lies 0.57 eV lower, by its relaxation alone, once the defect has moved to a site nearby, which isn't counted here.", "Bare: The defect may have further levels in its own layer's wider gap, since a charge whose orbital lies in the bands of Ge can't be kept on it here.", "Bare: At a level outside the gap of Ge, one of the two charges would in time give its carrier to those bands. It stays at the defect here, since this thin cell's gap is wider or its own atoms hold it.", "With the passivant: No other charge was run, as no form had an orbital at the defect that could take one in that range. This cell can't show a shallow level.", "With the passivant: The defect may have further levels in its own layer's wider gap, since a charge whose orbital lies in the bands of Ge can't be kept on it here."], "conventions": "Edges, levels and orbitals count from each functional's own valence edge of Ge, where that layer comes nearest to the bare defect, though a lone interstitial inside that layer counts from the edge at its own place. A built-in field makes that edge vary with depth, which moves any energy that changes the charge. A binding energy is what it takes to remove the passivant, and a reaction energy is negative where passivation gives energy off. An energy at an edge or at mid-gap has the Fermi level there in Ge, and each defect in its lowest held charge. Atoms keep their numbers in the clean stack, added ones follow those, and z runs across the layers. Each near atom is at its periodic image nearest the defect, so a bond may cross the cell's edge. An IAO charge is an atom's charge in our DFT code's intrinsic atomic orbitals.", "band_edges_eV": {"HSE06": {"Ge": {"valence": 0.0, "conduction": 0.67}, "amorphous SiO₂": {"valence": -3.73, "conduction": 3.74}}, "HISS": {"Ge": {"valence": 0.0, "conduction": 0.93}, "amorphous SiO₂": {"valence": -4.24, "conduction": 4.3}}, "TASK": {"Ge": {"valence": 0.0, "conduction": 0.73}, "amorphous SiO₂": {"valence": -3.37, "conduction": 5.12}}, "r²SCAN": {"Ge": {"valence": 0.0, "conduction": 0.26}, "amorphous SiO₂": {"valence": -3.05, "conduction": 3.31}}, "G₀W₀ from HSE06, in the bulk crystal, on HSE06's scale, with no like correction to the defect's levels": {"known_error": "G₀W₀'s edges aren't shown to be better than the hybrids'.", "Ge": {"valence": -0.51, "conduction": 0.27}}}, "binding_energy_eV": {"against a free F atom": {"with both in charge 0": {"HSE06": 6.42, "HISS": 6.6, "r²SCAN": 6.56}, "at the valence edge": {"HSE06": 5.2, "HISS": 5.26, "r²SCAN": 5.56}, "at mid-gap": {"HSE06": 5.54, "HISS": 5.72, "r²SCAN": 5.69}, "at the conduction edge": {"HSE06": 5.87, "HISS": 6.19, "r²SCAN": 5.82}}, "against interstitial F, as found at one place 7.1 Å into the Ge": {"at the valence edge, where HSE06 gives that the charge +1": {"HSE06": 2.65, "r²SCAN": 2.85}, "at mid-gap, where HSE06 gives that the charge −1": {"HSE06": 2.98, "r²SCAN": 2.85}, "at the conduction edge, where HSE06 gives that the charge −1": {"HSE06": 2.98, "r²SCAN": 2.85}}}, "reaction_energy_at_mid-gap_eV": {"exchanging atoms with F₂ molecules": {"HSE06": -4.76, "HISS": -5.07, "r²SCAN": -4.84}, "from HF, giving off 1/2 H₂": {"HSE06": -1.86, "HISS": -2.03, "r²SCAN": -2.02}}, "effect on the gap of Ge": {"bare, it has the charge +1 across the gap, as a fixed charge or an ionised donor; with the passivant, it is neutral across the gap": ["HSE06", "HISS", "r²SCAN"]}, "lowest_held_charges_as_the_Fermi_level_rises_through_that_gap": {"bare": {"HSE06": ["+1"], "HISS": ["+1"], "TASK": ["+1"], "r²SCAN": ["+1"]}, "passivated": {"HSE06": ["0"], "HISS": ["0"], "r²SCAN": ["0"]}}, "charge_transition_levels_eV": {"bare": {"+1/0, which are never the lowest together in HSE06": {"HSE06": 1.22, "HISS": 1.34, "TASK": 0.78, "r²SCAN": 1.0}, "+1/−1": {"HSE06": 1.07, "HISS": 1.33, "TASK": 0.87, "r²SCAN": 0.82}, "0/−1, which are never the lowest together in HSE06": {"HSE06": 0.93, "HISS": 1.31, "TASK": 0.96, "r²SCAN": 0.65}}, "passivated": "No deep level was found."}, "agreement_of_the_functionals": {"spread_of_the_binding_energy_at_mid-gap": "0.18 eV, or 3% of HSE06's binding energy", "all_give_the_reaction_with_the_elements_one_sign": true, "all_give_one_effect_on_the_gap": true}, "bare_at_mid-gap_in_HSE06": [{"charge": "+1", "net_spin_moment_mu_B": 0, "atoms": [{"atom": "Si100", "bonds_angstrom": {"O140": 1.586, "O150": 1.588, "O184": 1.746, "Ge8": 2.431}, "bond_angles_degrees": [99.1, 106.1, 107.6, 111.7, 112.1, 120.2], "iao_charge": 1.46, "iao_charge_in_the_clean_stack": 1.19}], "new_bonds_angstrom": {"Si100–O184": 1.75}, "largest_move_of_a_host_atom_angstrom": {"within 5 Å": 1.55, "beyond": 0.2}, "included_correction_for_periodic_images_eV": 0.04}], "passivated_in_HSE06": [{"charge": "0", "net_spin_moment_mu_B": 0, "atoms": [{"atom": "F202", "bonds_angstrom": {"Si100": 1.583}, "iao_charge": -0.53}, {"atom": "Si100", "bonds_angstrom": {"F202": 1.583, "O150": 1.588, "O140": 1.613, "Ge8": 2.353}, "bond_angles_degrees": [96.1, 105.1, 108.7, 110.8, 113.7, 121.6], "iao_charge": 1.56, "iao_charge_in_the_clean_stack": 1.19}], "new_bonds_angstrom": {"Si100–F202": 1.58}, "largest_move_of_a_host_atom_angstrom": {"within 5 Å": 0.1, "beyond": 0.03}, "included_correction_for_periodic_images_eV": 0.0, "near_atoms_angstrom": {"Si100": [-0.57, 0.3, 0.46], "F202": [0.57, -0.3, -0.46], "O150": [-1.18, -0.83, 1.4], "O140": [-1.67, 1.03, -0.47], "Ge8": [0.57, 1.46, 2.16], "Si113": [-2.08, 0.97, -2.04], "O192": [-1.67, -0.47, -2.61], "O145": [1.55, 2.74, 1.38], "O183": [-1.02, -3.37, -0.21], "O133": [1.54, -1.76, -2.72], "O198": [-1.2, 2.09, -2.8], "Ge7": [-2.34, -1.82, 2.28], "O185": [2.98, 2.3, -0.96], "O132": [3.63, 1.24, 1.32], "O155": [2.06, -2.98, 1.87], "O188": [2.81, 0.56, -2.92], "Si130": [0.75, -3.13, -2.96], "Si106": [3.81, 1.23, -1.85], "Si111": [2.56, -0.88, -3.59]}}], "run_times": ["r²SCAN relaxation in our DFT code, 22 runs (200 to 202 atoms): 65 to 1,489 s each on 16 vCPUs (AMD EPYC, AMD EPYC 9755, AMD EPYC 9R45, Intel Xeon, Intel Xeon 6975P-C, Intel Xeon Platinum 8488C).", "search of the defect's forms with the learned potential PET-MAD, 5 runs (200 to 202 atoms): 148 to 265 s each on 16 vCPUs (AMD EPYC).", "r²SCAN single point with a search for lower states in our DFT code, 4 runs (200 to 201 atoms): 143 to 896 s each on 16 vCPUs (AMD EPYC, AMD EPYC 9755, Intel Xeon).", "r²SCAN rough single points on the proposed forms in our DFT code, 9 runs (200 to 202 atoms): 106 to 226 s each on 16 vCPUs (AMD EPYC, Intel Xeon).", "HSE06 relaxation in our DFT code, 4 runs (200 to 201 atoms): 392 to 1,125 s each on 16 vCPUs (AMD EPYC, Intel Xeon, Intel Xeon 6975P-C).", "HSE06 single point with a search for lower states in our DFT code (201 atoms): 45 s on one H200.", "HSE06 relaxation in our DFT code, 2 runs (200 to 202 atoms): 676 to 1,139 s each on 32 vCPUs (AMD EPYC, Intel Xeon).", "HSE06 single point with a search for lower states in our DFT code, 6 runs (200 to 202 atoms): 39 to 55 s each on one H100.", "HISS single point with a search for lower states in our DFT code, 4 runs (200 to 201 atoms): 54 to 79 s each on one H100.", "HISS single point with a search for lower states in our DFT code (201 atoms): 64 s on one H200.", "TASK single point with a search for lower states in our DFT code, 2 runs (200 atoms): 15 to 17 s each on one H100.", "TASK single point with a search for lower states in our DFT code, 2 runs (200 to 201 atoms): 155 to 654 s each on 16 vCPUs (AMD EPYC, Intel Xeon).", "relaxations with a learned potential, and not DFT, 6 runs (201 to 202 atoms): 3 to 9 s each on one shared H100.", "r²SCAN single point with a search for lower states in our DFT code, 3 runs (201 to 202 atoms): 14 to 20 s each on one H100.", "HSE06 single point with a search for lower states in our DFT code (201 atoms): 2,543 s on 32 vCPUs (Intel Xeon).", "HSE06 relaxation in our DFT code, 2 runs (202 atoms): 20 to 27 s each on one H100.", "r²SCAN relaxation in our DFT code (201 atoms): 18 s on one H100."]}